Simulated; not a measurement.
{"title": "The resistivity that dilute Ir adds to NiAl", "method": "Plane-wave PAW DFT in our DFT code, at 570 eV with a Fermi–Dirac smearing of 0.1 eV. In a small cell of 64 sites, r²SCAN relaxed each defect from one or more shaken starts with no symmetry, and the lowest end was searched for lower electronic and magnetic states in each functional but LAK, which is run without spin, and only where r²SCAN finds no moment. A moment that gains under 0.01 eV is dropped. That form, and up to two within 0.2 eV of it, were then relaxed with their symmetry held in a large cell of 216 sites at the crystal's own lattice, which chose between them. The resistivity is that of a lone defect in the infinite metal, to all orders in the large cell's self-consistent potential (on 4×4×4 k-points), and is averaged over its equivalent sites and orientations. One at.% is one defect for each 100 of the crystal's atoms. PBEsol, RPBE and LAK take the same structure, scaled to their own volume of the crystal. It's the cold, dilute limit, with no phonons, clusters or Kondo effect, and with no spin–orbit coupling unless that is named.", "our tests": "In our r²SCAN tests on about ten symmetric defects in six good metals, a denser mesh or a smearing of 0.04 eV changed the resistivity by at most 2%, and a cell of half the size by at most 4% (or 5% for one very weak scatterer). On 28 impurities' places, about twice as many fresh starts of the same kinds found nothing lower by more than about 0.01 eV, but other kinds of start often did. The functionals' spread is no bound on the error. Where H, B, C, N, O, F, P, S, Cl or Ar stands for a host atom, it was also searched from farther off that site. That found a lower form or pair at about one site in five, as their records say. Other guests had that search only in a few roomy hosts. About 600 of the searched sites also had a wider search in VASP, which led to a still lower form or pair at about 4% of them, so some of the rest probably have one too.", "lab check": "This method passed its lab check on elemental metals. The main method differed from the measured residual resistivities of 67 solutes and vacancies, in 12 elemental metals, by 30% on average, where our limit for passing is 35%. The 6 vacancies were off by a factor of 1.6 on average (5 too high), and the 12 solutes in cobalt by a factor of 1.6 on average (11 too low). The worst was a magnetic solute, too low by a factor of 4.9 in r²SCAN, but within a quarter in three other functionals. The main method differed from 6 less certain values, among them Ru's only two, by a factor of 2.3 on average. We found no measurement for Rh, Ir or a compound.", "host": {"formula": "NiAl", "structure": "CsCl type", "space group": "Pm-3m (221)", "a, b and c in r²SCAN, Å": [2.864, 2.864, 2.864]}, "defects": [{"defect": "Ir on the Ni site", "the added resistivity in the dilute limit, in µΩ·cm per at.%, as a mean over directions": {"r²SCAN": 3.44, "PBEsol": 3.34, "RPBE": 3.28, "LAK": 3.63}, "the methods' range, as % of their mean": 10, "that resistivity from the small cell, in r²SCAN": {"relaxed": 3.53, "with the host's atoms left on their sites": 2.67, "relaxed, with spin–orbit coupling": 3.96}, "the relaxed defect, in r²SCAN": {"nearest atoms' distances from it, Å (and those of their sites in the perfect crystal)": ["8 Al at 2.53 (2.48)", "6 Ni at 2.86 (2.86)"], "largest move of a host atom, Å": 0.05, "swelling of the crystal at a fixed number of sites, Å³, from the stress": 4.6, "Bader charge, e": -3.52, "host atoms' median Bader charges, e": {"Ni": -1.94, "Al": 1.94}}, "search": {"starts": 1}}, {"defect": "Ir on the Al site", "the added resistivity in the dilute limit, in µΩ·cm per at.%, as a mean over directions": {"r²SCAN": 10.1, "PBEsol": 10.0, "RPBE": 10.0, "LAK": 10.4}, "the methods' range, as % of their mean": 4, "that resistivity from the small cell, in r²SCAN": {"relaxed": 10.3, "with the host's atoms left on their sites": 8.69, "relaxed, with spin–orbit coupling": 10.7}, "the relaxed defect, in r²SCAN": {"nearest atoms' distances from it, Å (and those of their sites in the perfect crystal)": ["8 Ni at 2.58 (2.48)", "6 Al at 2.77 (2.86)"], "largest move of a host atom, Å": 0.1, "swelling of the crystal at a fixed number of sites, Å³, from the stress": 2.0, "Bader charge, e": -1.58, "host atoms' median Bader charges, e": {"Ni": -1.93, "Al": 1.94}}, "search": {"starts": 1}, "doubts": ["Some of these results are doubtful; see the notes after them."], "notes_on_the_results": {"doubts": ["In r²SCAN it lies 0.7 eV above two separate defects, Ir on the Ni site and Ni on the Al site, so it's probably only metastable against parting into those."]}}], "where it sits": {"about": "Each place's energy over the lowest one's, in eV, with any host atom that it replaces returned to the crystal. Vibrations are left out, and this doesn't say how much dissolves. The energies depend on the host's chemical potentials, and are given at the two outer bounds, where one of its own point defects costs nothing. A compound that forms a second phase first can stop an eV or more short of either. A functional is left out if those defects lack it, or if in it they would form by themselves. A place that is lowest at both bounds is lowest at any composition, and otherwise these don't settle it.", "at the bound that is rich in Ni": {"on the Ni site": {"r²SCAN": 0.0, "PBEsol": 0.0, "RPBE": 0.0}, "on the Al site": {"r²SCAN": 0.66, "PBEsol": 0.55, "RPBE": 0.61}}, "at the bound that is rich in Al": {"on the Ni site": {"r²SCAN": 0.0, "PBEsol": 0.0, "RPBE": 0.0}, "on the Al site": {"r²SCAN": 2.71, "PBEsol": 2.54, "RPBE": 2.42}}, "halfway between those": {"on the Ni site": {"r²SCAN": 0.0, "PBEsol": 0.0, "RPBE": 0.0}, "on the Al site": {"r²SCAN": 1.68, "PBEsol": 1.54, "RPBE": 1.51}}}, "series": ["The resistivity of Ir in place of an atom in conductors for wiring", "The resistivity of foreign atoms on the Ni site of NiAl", "The resistivity of foreign atoms on the Al site of NiAl"], "structures, in r²SCAN": {"crystal": {"primitive vectors, Å": [[2.864, 0.0, 0.0], [0.0, 2.864, 0.0], [0.0, 0.0, 2.864]], "atoms, Å": ["Ni 0 0 0", "Al 1.432 1.432 1.432"], "supercell, in primitive vectors": [[3, 3, 3], [-3, 3, -3], [-3, -3, 3]]}, "Ir on the Ni site": {"place in the crystal, Å": [0.0, 0.0, 0.0], "nearest atoms, from there": ["Ir 0 0 0", "Al 1.463 -1.463 -1.463", "Al -1.463 1.463 1.463", "Al 1.463 1.463 1.463", "Al 1.463 1.463 -1.463", "Al 1.463 -1.463 1.463", "Al -1.463 -1.463 -1.463", "Al -1.463 -1.463 1.463", "Al -1.463 1.463 -1.463", "Ni 2.856 0 0", "Ni -2.856 0 0", "Ni 0 0 2.856", "Ni 0 0 -2.856", "Ni 0 2.856 0", "Ni 0 -2.856 0", "Ni 0 2.877 -2.877", "Ni 0 -2.877 2.877", "Ni 0 -2.877 -2.877", "Ni 2.877 2.877 0", "Ni 2.877 -2.877 0", "Ni 2.877 0 2.877", "Ni 2.877 0 -2.877", "Ni -2.877 0 2.877", "Ni -2.877 2.877 0", "Ni 0 2.877 2.877", "Ni -2.877 -2.877 0", "Ni -2.877 0 -2.877"]}, "Ir on the Al site": {"place in the crystal, Å": [1.432, 1.432, 1.432], "nearest atoms, from there": ["Ir 0 0 0", "Ni 1.491 -1.491 -1.491", "Ni 1.491 1.491 -1.491", "Ni 1.491 -1.491 1.491", "Ni -1.491 -1.491 -1.491", "Ni -1.491 -1.491 1.491", "Ni -1.491 1.491 -1.491", "Ni -1.491 1.491 1.491", "Ni 1.491 1.491 1.491", "Al 2.774 0 0", "Al -2.774 0 0", "Al 0 0 2.774", "Al 0 0 -2.774", "Al 0 2.774 0", "Al 0 -2.774 0", "Al 0 2.88 -2.88", "Al 0 -2.88 2.88", "Al 0 -2.88 -2.88", "Al 2.88 2.88 0", "Al 2.88 -2.88 0", "Al 2.88 0 2.88", "Al 2.88 0 -2.88", "Al -2.88 0 2.88", "Al -2.88 2.88 0", "Al 0 2.88 2.88", "Al -2.88 -2.88 0", "Al -2.88 0 -2.88"]}}, "run_times": ["r²SCAN relaxation of the perfect crystal in our DFT code (2 atoms): 6 s on 8 vCPUs (AMD EPYC).", "r²SCAN relaxations from several starts, without symmetry, in our DFT code, 2 runs (64 atoms): 681 to 814 s each on 16 vCPUs (AMD EPYC 9755, Intel Xeon Platinum 8488C).", "r²SCAN search for lower electronic states in our DFT code, 2 runs (64 atoms): 257 to 590 s each on 16 vCPUs (AMD EPYC).", "PBEsol stresses of the perfect crystal, for its volume, in our DFT code (2 atoms): 8 s on 8 vCPUs (AMD EPYC).", "PBEsol search for lower electronic states in our DFT code, 2 runs (64 atoms): 105 to 111 s each on 16 vCPUs (Intel Xeon, Intel Xeon 6975P-C).", "RPBE stresses of the perfect crystal, for its volume, in our DFT code (2 atoms): 9 s on 8 vCPUs (AMD EPYC).", "RPBE search for lower electronic states in our DFT code, 2 runs (64 atoms): 68 to 101 s each on 16 vCPUs (AMD EPYC, Intel Xeon 6975P-C).", "r²SCAN relaxation in our DFT code, 2 runs (216 atoms): 131 to 289 s each on 16 vCPUs (Intel Xeon, Intel Xeon 6975P-C).", "r²SCAN residual resistivity in our DFT code, 6 runs (64 to 216 atoms): 21 to 361 s each on 16 vCPUs (AMD EPYC, Intel Xeon, Intel Xeon 6975P-C, Intel Xeon Platinum 8488C).", "PBEsol residual resistivity in our DFT code, 2 runs (216 atoms): 184 to 185 s each on 16 vCPUs (AMD EPYC).", "RPBE residual resistivity in our DFT code, 2 runs (216 atoms): 389 to 400 s each on 16 vCPUs (Intel Xeon).", "LAK stresses of the perfect crystal, for its volume, in our DFT code (2 atoms): 10 s on 8 vCPUs (AMD EPYC).", "LAK residual resistivity in our DFT code, 2 runs (216 atoms): 480 to 612 s each on 16 vCPUs (Intel Xeon, Intel Xeon Platinum 8488C).", "r²SCAN+SOC residual resistivity in our DFT code, 2 runs (64 atoms): 177 to 324 s each on 16 vCPUs (AMD EPYC, Intel Xeon 6975P-C).", "r²SCAN single point on the perfect supercell in our DFT code, 2 runs (64 to 216 atoms): 8 to 26 s each on 16 vCPUs (AMD EPYC).", "PBEsol single point on the perfect supercell in our DFT code (216 atoms): 20 s on 16 vCPUs (AMD EPYC).", "RPBE single point on the perfect supercell in our DFT code (216 atoms): 25 s on 16 vCPUs (AMD EPYC).", "r²SCAN stresses of the perfect crystal, for its volume, in our DFT code (2 atoms): 9 s on 8 vCPUs (AMD EPYC)."]}